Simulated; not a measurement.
{"series": "one dangling bond's passivants (at H112, a dangling bond on Ge, backed by two Si and one Ge) in a stack of SiO₂ on relaxed Si₀.₅Ge₀.₅(001), by the passivant", "what_changes": "the passivant", "about": "These values are gathered from the members' own records, and the series may have further members that aren't given here. A pair of members is compared in the methods that have both. The methods disagree on it if two put it in opposite orders, each by more than any stated margin, and it's otherwise too close to tell if one is within that margin. Signs are counted likewise. A percentage is null where the mean size is within the margin. Agreement between methods doesn't show that they're right.", "quantities": [{"quantity": "the binding energy against the free atoms or radicals, in eV, with the Fermi level at mid-gap in Si₀.₅Ge₀.₅", "methods_and_checks": ["Plane-wave PAW DFT, with waves that fade out about a cutoff of 510 eV and end at 561, the one k-point (¼, ¼, ¼) and 0.01 eV of Gaussian smearing. The meta-GGA r²SCAN and the screened hybrid HSE06 each relaxed all the atoms, at a fixed lattice. The learned potential PET-MAD proposed the forms. Each defect is in its lowest held charge, and a group such as OH is whole unless a note says otherwise. A layer's band edges are calculated apart, in the same functional on a k-mesh, and lined up by the potential at its inner atoms. They are the bulk material's, and lack a thin layer's confinement, though a monolayer's are those of the lone sheet. A crystal's have r²SCAN's shift from spin–orbit coupling, which nothing else has, and a glass's lie in the tails of its bands. Against 10 measured activation energies of H₂'s reaction with dangling bonds and of the H's loss, with zero-point terms, HSE06 was 0.35 eV off on average (16% of their size). That missed our marks, but beat predicting no change between like cases. The others' mean misses were: HISS 0.36 eV (17%), r²SCAN 0.39 eV (18%). At the Si and Ge of a channel, its barriers counted from H₂ in the gas were on average 0.33 eV too low (21%), and its energies to free an H atom 0.48 eV too high (18%). Some of the measured barriers count from H₂ dissolved in the oxide, which could move that first error by 0.1 eV (6%) either way. Those are all in Si, SiGe, SiC or SiO₂, and no other material's, passivant's or step's energy was checked. r²SCAN's anharmonic X–H stretches were on average 2.6% from 12 measured ones, some of them on free surfaces. That failed our check, as it did no better between like cases than predicting no change. Against 10 measured levels of dangling bonds at Si and SiC under SiO₂, HSE06 was 0.58 eV off on average (28% of the gap). That failed our check, as it did no better between like cases than predicting no change. On Si its +1/0 levels were on average 0.31 eV too low (28%), and its 0/−1 levels 0.13 eV too high (12%). On SiC those of a C adatom over a second-layer C, which may not be the measured centre, were 2.01 eV too high (62%). Against 46 measured levels of main-group defects in bulk crystals, placed in the middle of such stacks' channels, HSE06 gave a value for 43, and was 0.13 eV off on average (7% of the gap). That missed our marks, but beat predicting no change between like cases. Against 24 measured levels of transition metals placed likewise, HSE06 was 0.18 eV off on average (13% of the gap). That passed our check. Against 9 measured levels in insulators, which are less surely assigned, HSE06 gave a value for 7, and was 0.54 eV off on average (8% of the insulator's calculated gap), mostly too low. That missed our marks, but beat predicting no change between like cases. Against 36 measured valence offsets at insulators, HSE06 was 0.73 eV off on average (36% of their size), mostly too low. That missed our marks, but beat predicting no change between like cases. HSE06's isotropic hyperfine couplings were a median of 22% from 9 measured ones. That missed our marks, but beat predicting no change between like cases. For SiO₂ on relaxed Si₀.₅Ge₀.₅(001), the HSE06 barrier for electrons from Si₀.₅Ge₀.₅ into amorphous SiO₂, as a mean over its interfaces, is 0.82 eV (27%) under one laboratory's measurement. "], "members": [{"member": "F", "note": "The stack was built round an H atom at this site, so a larger passivant may have less room than one that was there as the insulator grew.", "HSE06": 4.59, "HISS": 4.67, "r²SCAN": 4.7}, {"member": "H", "HSE06": 3.17, "HISS": 3.25, "r²SCAN": 3.16}], "agreement": {"margin": 0.05, "all methods": {"on_each_member's_sign": {"agree": 2, "disagree": 0}, "on_each_pair's_order": {"agree": 1, "disagree": 0}}, "HISS against HSE06": {"on_each_member's_sign": {"agree": 2, "disagree": 0}, "on_each_pair's_order": {"agree": 1, "disagree": 0}, "mean_difference": 0.08, "mean_absolute_difference_as_percent_of_the_mean_size": 2.1, "mean_absolute_difference_in_changes_between_members_as_percent_of_their_mean_size": 0.0}, "r²SCAN against HSE06": {"on_each_member's_sign": {"agree": 2, "disagree": 0}, "on_each_pair's_order": {"agree": 1, "disagree": 0}, "mean_difference": 0.05, "mean_absolute_difference_as_percent_of_the_mean_size": 1.5, "mean_absolute_difference_in_changes_between_members_as_percent_of_their_mean_size": 8.5}}}, {"quantity": "the energy that passivation takes up, in eV, with atoms exchanged with their elements and the Fermi level at mid-gap in Si₀.₅Ge₀.₅", "methods_and_checks": ["Plane-wave PAW DFT, with waves that fade out about a cutoff of 510 eV and end at 561, the one k-point (¼, ¼, ¼) and 0.01 eV of Gaussian smearing. The meta-GGA r²SCAN and the screened hybrid HSE06 each relaxed all the atoms, at a fixed lattice. The learned potential PET-MAD proposed the forms. Each defect is in its lowest held charge, and a group such as OH is whole unless a note says otherwise. A layer's band edges are calculated apart, in the same functional on a k-mesh, and lined up by the potential at its inner atoms. They are the bulk material's, and lack a thin layer's confinement, though a monolayer's are those of the lone sheet. A crystal's have r²SCAN's shift from spin–orbit coupling, which nothing else has, and a glass's lie in the tails of its bands. Against 10 measured activation energies of H₂'s reaction with dangling bonds and of the H's loss, with zero-point terms, HSE06 was 0.35 eV off on average (16% of their size). That missed our marks, but beat predicting no change between like cases. The others' mean misses were: HISS 0.36 eV (17%), r²SCAN 0.39 eV (18%). At the Si and Ge of a channel, its barriers counted from H₂ in the gas were on average 0.33 eV too low (21%), and its energies to free an H atom 0.48 eV too high (18%). Some of the measured barriers count from H₂ dissolved in the oxide, which could move that first error by 0.1 eV (6%) either way. Those are all in Si, SiGe, SiC or SiO₂, and no other material's, passivant's or step's energy was checked. r²SCAN's anharmonic X–H stretches were on average 2.6% from 12 measured ones, some of them on free surfaces. That failed our check, as it did no better between like cases than predicting no change. Against 10 measured levels of dangling bonds at Si and SiC under SiO₂, HSE06 was 0.58 eV off on average (28% of the gap). That failed our check, as it did no better between like cases than predicting no change. On Si its +1/0 levels were on average 0.31 eV too low (28%), and its 0/−1 levels 0.13 eV too high (12%). On SiC those of a C adatom over a second-layer C, which may not be the measured centre, were 2.01 eV too high (62%). Against 46 measured levels of main-group defects in bulk crystals, placed in the middle of such stacks' channels, HSE06 gave a value for 43, and was 0.13 eV off on average (7% of the gap). That missed our marks, but beat predicting no change between like cases. Against 24 measured levels of transition metals placed likewise, HSE06 was 0.18 eV off on average (13% of the gap). That passed our check. Against 9 measured levels in insulators, which are less surely assigned, HSE06 gave a value for 7, and was 0.54 eV off on average (8% of the insulator's calculated gap), mostly too low. That missed our marks, but beat predicting no change between like cases. Against 36 measured valence offsets at insulators, HSE06 was 0.73 eV off on average (36% of their size), mostly too low. That missed our marks, but beat predicting no change between like cases. HSE06's isotropic hyperfine couplings were a median of 22% from 9 measured ones. That missed our marks, but beat predicting no change between like cases. For SiO₂ on relaxed Si₀.₅Ge₀.₅(001), the HSE06 barrier for electrons from Si₀.₅Ge₀.₅ into amorphous SiO₂, as a mean over its interfaces, is 0.82 eV (27%) under one laboratory's measurement. "], "members": [{"member": "F", "note": "The stack was built round an H atom at this site, so a larger passivant may have less room than one that was there as the insulator grew.", "HSE06": -3.82, "HISS": -4.02, "r²SCAN": -3.85}, {"member": "H", "HSE06": -0.9, "HISS": -0.98, "r²SCAN": -0.82}], "agreement": {"margin": 0.05, "all methods": {"on_each_member's_sign": {"agree": 2, "disagree": 0}, "on_each_pair's_order": {"agree": 1, "disagree": 0}}, "HISS against HSE06": {"on_each_member's_sign": {"agree": 2, "disagree": 0}, "on_each_pair's_order": {"agree": 1, "disagree": 0}, "mean_difference": -0.14, "mean_absolute_difference_as_percent_of_the_mean_size": 5.9, "mean_absolute_difference_in_changes_between_members_as_percent_of_their_mean_size": 4.1}, "r²SCAN against HSE06": {"on_each_member's_sign": {"agree": 2, "disagree": 0}, "on_each_pair's_order": {"agree": 1, "disagree": 0}, "mean_difference": 0.025, "mean_absolute_difference_as_percent_of_the_mean_size": 2.3, "mean_absolute_difference_in_changes_between_members_as_percent_of_their_mean_size": 3.8}}}]}